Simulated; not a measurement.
{"formula": "Rb2Sr2(CO3)3", "space_group": "I2_13", "property": "electric field gradients and quadrupole couplings", "method": {"name": "r²SCAN", "program": "dft", "known_error": "In our tests on 74 crystals, 83 quadrupole couplings of various elements lay typically 10% from the measured ones, and within 25% four times in five, though small ones can be far off."}, "notes": ["The gradients are for atoms at rest. Vzz is the tensor's principal value of largest size. A coupling is the size of eQVzz/h, for the isotope's tabulated quadrupole moment Q (Stone, IAEA, INDC(NDS)-0833, 2021). A site's number counts its element's sites in the structure's order.", "The remaining notes are on the crystal's structure and ground state.", "The gap in r²SCAN is typically 20 to 30% too narrow, by our tests."], "caution": "Some of these results are doubtful; see the notes after them.", "values": {"sites": {"Rb": {"Vzz_1e21_V_per_m2": -1.68, "asymmetry": 0.0, "Vzz_axis": "along ⟨111⟩", "isotope": "87Rb", "quadrupole_coupling_size_MHz": 5.43, "highest_NQR_line_MHz": 2.71}, "Sr": {"Vzz_1e21_V_per_m2": 5.86, "asymmetry": 0.0, "isotope": "87Sr", "quadrupole_coupling_size_MHz": 43.2, "highest_NQR_line_MHz": 7.2}, "C": {"Vzz_1e21_V_per_m2": 3.02, "asymmetry": 0.05}, "O1": {"Vzz_1e21_V_per_m2": 11.5, "asymmetry": 0.97, "isotope": "17O", "quadrupole_coupling_size_MHz": 7.14, "highest_NQR_line_MHz": 1.9}, "O2": {"Vzz_1e21_V_per_m2": -11.9, "asymmetry": 0.95, "isotope": "17O", "quadrupole_coupling_size_MHz": 7.39, "highest_NQR_line_MHz": 1.97}}}, "structure": {"cell": {"a": 9.836}, "sites": [["Rb", "8a", 0.3106, 0.3106, 0.3106], ["Sr", "8a", 0.0404, 0.0404, 0.0404], ["C", "12b", 0.3413, 0, 0.25], ["O", "12b", 0.4732, 0, 0.25], ["O", "24c", 0.0193, 0.362, 0.2772]], "relaxed_in": "r²SCAN", "starting_structure": "a calculated one from the Materials Project"}, "ground_state": {"method": "r²SCAN", "program": "dft", "energy_above_hull_meV_per_atom": 1, "magnetic_order": "none"}, "notes_on_the_results": {"notes": ["Among the atoms of Rb, Vzz lies along 4 different directions.", "Where the asymmetry is near 1, Vzz's sign and axis say little."]}, "run_times": {"this_property": ["r²SCAN single point with electric field gradients (32 atoms, 5×5×5 k-mesh): 8 s on 16 vCPUs (Intel Xeon)."]}}